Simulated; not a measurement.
{"formula": "Ba3EuI8", "space_group": "I4/mmm", "property": "band gap", "method": {"name": "HSE06, without phonons or spin–orbit coupling, but for the values that name the coupling", "program": "our DFT code", "known_error": "In our tests on three rock-salt chalcogenides of divalent europium, HSE06's gap was 1 to 1.5 eV narrower than the measured one, and we have no test on its other compounds."}, "notes": ["The least direct gap is taken within one spin.", "With divalent europium this gap depends on the code: VASP's is usually about 0.3 eV narrower than our DFT code's.", "That is with the moments along c, and is only an estimate, since a magnet's band edges may be other states in the two methods.", "Coordinates of k are in the reciprocal axes of the conventional cell.", "The remaining notes are on the crystal's structure and ground state.", "r²SCAN can make the volume of a compound of divalent Eu 5% too small.", "r²SCAN puts europium's filled 4f states too high, so the real gap may be much wider than r²SCAN's.", "r²SCAN+rVV10 can choose the wrong magnetic order, or give one to a crystal that really has none."], "caution": "The crystal's structure or ground state is in some doubt; see the notes after the results.", "structure": {"cell": {"a": 8.161, "c": 16.313}, "sites": [["Ba", "2a", 0, 0, 0], ["Ba", "4d", 0, 0.5, 0.25], ["Eu", "2b", 0, 0, 0.5], ["I", "16m", 0.2449, 0.2449, 0.3774]], "relaxed_in": "r²SCAN+rVV10", "starting_structure": "a calculated one from the Alexandria database"}, "values": {"band_gap_eV": 3.46, "gap_type": "indirect", "valence_top_at": "Γ", "conduction_bottom_at": "zone-boundary point k = (0, 0, 1)", "least_direct_gap_eV": 3.5, "least_direct_gap_at": "zone-boundary point k = (0, 0, 1)", "band_gap_with_spin_orbit_eV": 3.19}, "ground_state": {"method": "r²SCAN+rVV10", "program": "our DFT code", "energy_above_hull_meV_per_atom": 48, "band_gap_eV": 1.42, "band_gap_with_spin_orbit_eV": 1.15, "magnetic_order": "ferromagnetic", "kind_of_order_is_decided_in_this_method": false}, "notes_on_the_results": {"notes": ["Both edges belong to the majority spin.", "The gap with spin–orbit coupling is HSE06's, less the 0.27 eV that the coupling takes from the gap in r²SCAN+rVV10 on this structure.", "The remaining notes are on the crystal's structure and ground state.", "The magnetic order is undecided, since the lowest states are too close to rank with confidence. The spins lie 8.2 Å or more apart and hardly couple, so they would be paramagnetic at all but the lowest temperatures.", "The gap depends on the order: in r²SCAN+rVV10 and on the same k-points, another state, with opposed spins and no net moment, has a gap that is 0.10 eV wider."]}, "run_times": {"this_property": ["Our DFT code, HSE06 single point with band energies (12 atoms, 16 k-points, bands at 2 k-points, spin-polarised): 84 s on 16 vCPUs (Intel Xeon)."]}}